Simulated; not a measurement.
{"formula": "K8I3Br4Cl", "space_group": "R-3m", "property": "spin–orbit splittings at the band edges", "method": {"name": "r²SCAN with spin–orbit coupling", "program": "dft", "known_error": "In our tests on 11 semiconductors with no atom heavier than tellurium, r²SCAN's split-off energies were typically 5% under the measured ones (in Carrier and Wei, arXiv:cond-mat/0403409), while its gaps are usually too narrow, and its spin splittings have had only one test against measurement (Sakano et al., arXiv:1205.3005)."}, "notes": ["The bands, and so the gap, were made self-consistent with spin–orbit coupling, with no atom moved.", "The crystal has an inversion, which with time reversal keeps every level twofold, so no band's spins are split.", "The remaining notes are on the crystal's structure and ground state.", "The gap of a halide in r²SCAN+rVV10 is typically 25 to 35% too narrow, by our tests.", "With spin–orbit coupling a gap in r²SCAN+rVV10 is usually too narrow, so it needn't be nearer the real one than the gap without."], "values": {"r²SCAN_gap_without_the_coupling_eV": 4.65, "r²SCAN_gap_with_the_coupling_eV": 4.38, "valence_top_at": "Γ", "conduction_bottom_at": "Γ", "valence_spin_splitting_meV": 0, "valence_spin_splitting_coefficient_α_eV_Å": 0, "conduction_spin_splitting_meV": 0, "conduction_spin_splitting_coefficient_α_eV_Å": 0}, "structure": {"cell": {"a": 9.461, "c": 23.163}, "sites": [["K", "6c", 0, 0, 0.2563], ["K", "18h", 0.16, 0.84, 0.5859], ["I", "9d", 0.5, 0, 0.5], ["Br", "3a", 0, 0, 0], ["Br", "9e", 0.5, 0, 0], ["Cl", "3b", 0, 0, 0.5]], "relaxed_in": "r²SCAN+rVV10", "starting_structure": "a calculated one from the Alexandria database"}, "ground_state": {"method": "r²SCAN+rVV10", "program": "dft", "energy_above_hull_meV_per_atom": 16, "magnetic_order": "none"}, "notes_on_the_results": {"notes": ["Without the coupling, neither edge is a threefold level that lies clear of the other bands, so no split-off energy is given."]}, "run_times": {"this_property": ["r²SCAN single point, 2 runs (16 atoms): 16 s (16 k-points) and 34 s (4×4×4 k-mesh) on 4 vCPUs (Intel Xeon).", "r²SCAN single point with band energies (16 atoms, 16 k-points, bands at 32 k-points): 16 s on 16 vCPUs (Intel Xeon).", "r²SCAN single point with band energies (16 atoms, 16 k-points, bands at 5 k-points): 15 s on 4 vCPUs (Intel Xeon).", "r²SCAN+SOC single point with band energies (16 atoms, 16 k-points, with a search for the band edges over many further k-points): 19 s on 16 vCPUs (Intel Xeon).", "Together these used 14 vCPU-minutes."]}}